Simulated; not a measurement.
{"formula": "TiCoNi2", "space_group": "P4/mmm", "property": "optical response and colour of a metal", "method": {"name": "r²SCAN", "program": "dft", "known_error": "In our tests on 21 metals, its reflectance near 633 nm missed the measured one by 4 percentage points in the median, but by 19 to 28 in copper, TiN and AuAl₂, and in an earlier test by 38 in VN."}, "notes": ["The spectrum is that of independent particles, without local fields or spin–orbit coupling. The free electrons' damping isn't calculated, but taken as 0.1 eV. The transitions between bands are smeared by 0.1 eV, and their lifetimes, which would smooth peaks and dips, are left out.", "A reflectance is a flat surface's at normal incidence, and the colour is that of its mirror reflection in daylight. They and ε are means over polarisations. The film is free-standing and has that mean ε, and the sunlight is AM1.5G. The sphere is far smaller than the wavelength, and a value for a range is a mean over photon energy. The dip is the lowest clear local minimum from 390 to 750 nm, and its place is only rough.", "These are the figures of the magnetic order that is given, and can change much with that order. The plasma energy and colour can be far off if the moments are false.", "The lowest plasmon is taken as the first energy at which ε₁ rises through zero with an ε₂ under 2, or under 5 if that zero is sharp. The strongest peak of energy loss can lie far higher. Over 8 eV ε₁ often grazes zero, so the plasmon can be many eV wide, and another zero could have counted. Its energy hasn't been tested against measurement.", "The remaining notes are on the crystal's structure and ground state.", "r²SCAN puts the magnetic metals Cr, Fe and Co too low in energy beside many of their compounds, so one that has been made can seem unstable, most of all where that element is among its competing phases.", "r²SCAN can give a metal moments that are too large, or that the real one lacks, and can choose the wrong order."], "structure": {"cell": {"a": 3.524, "c": 3.665}, "sites": [["Ti", "1a", 0, 0, 0], ["Co", "1c", 0.5, 0.5, 0], ["Ni", "2e", 0, 0.5, 0.5]], "relaxed_in": "r²SCAN", "starting_structure": "a calculated one from the Alexandria database"}, "values": {"unscreened_plasma_energy_of_free_electrons_eV": 3.21, "least_unscreened_plasma_energy_over_polarisations_eV": 3.03, "polarisation_of_plasmon_and_onset": "along c", "lowest_plasmon_eV": 11.22, "interband_onset_eV": null, "reflectance_percent": {"450 nm": 65, "550 nm": 70, "633 nm": 69, "650 nm": 69}, "permittivity_at_633_nm": {"ε1": 4.2, "ε2": 61}, "dip_in_reflectance": {"wavelength_nm": 480, "reflectance_percent": 63}, "interband_ε2": {"0.5 eV": 22, "0.75 eV": 23, "1 eV": 25, "1.25 eV": 33, "1.5 eV": 40, "2 eV": 59, "3 eV": 27, "5 eV": 7.1}, "colour_CIELAB": {"L*": 86, "a*": 0, "b*": 3, "C*": 3}, "sunlight_absorbed_by_an_opaque_piece_percent": 37, "daylight_through_a_10_nm_film_percent": 8, "width_of_hyperbolic_range_eV": 0.0, "absorption_of_a_small_sphere_in_water_um2_per_um3": {"400 to 700 nm": 7.2, "700 to 1350 nm": 1.7}, "mean_interband_ε2_from_800_to_2500_nm": 29}, "ground_state": {"method": "r²SCAN", "program": "dft", "energy_above_hull_meV_per_atom": 34, "magnetic_order": "ferromagnetic"}, "notes_on_the_results": {"notes": ["The free electrons' plasma energy is 3.21 eV (3.0 across c and 3.6 along c). The plasmon is given for light polarised along c, where the crystal conducts best. That polarisation's ε₁ first rises through zero at 0.47 eV, but with an ε₂ of 43 that is too damped to count as a plasmon. The lowest zero that is sharp, or has little loss, is the plasmon at 11.22 eV.", "Up to 8 eV, the mean ε₂ of the transitions between bands has a local peak of 64 at 1.8 eV. For light polarised along c, the ε₂ of the transitions between bands is already over 1 at 0.3 eV, the lowest energy that is looked at, so no onset is given. A clear window, in which it stays under 1 just above the plasmon, is looked for only where the plasmon lies under 5 eV.", "The absorption of a small sphere of it in water has no strong, clear peak between 0.5 and 5 eV, but rises to 65 μm² per μm³ by 5 eV. The sphere's plasmon needs ε₁ near −3.5 and a small ε₂.", "From 2.52 eV to 2.65 eV, ε₁ is negative for one polarisation and positive for another, and that is the widest of several such stretches. But to count as hyperbolic it has to be larger in size than ε₂ in both, and no such range is 0.05 eV wide. Within that stretch it comes nearest at 2.56 eV, where ε is −7.0 + 31i across c and 0.88 + 29i along c."]}, "run_times": {"this_property": ["r²SCAN single point with independent-particle optics (4 atoms, 4,704 k-points, 2,352-point k-mesh for the optics, 69 bands, k·p interpolation between the k-points, spin-polarised): 2.0 min on 4 vCPUs (AMD EPYC)."]}}